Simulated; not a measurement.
{"formula": "V5W11", "space_group": "P4/mmm", "property": "relaxed structure and formation energy", "method": {"name": "r²SCAN", "program": "our DFT code", "known_error": "On alloys and other crystals with few anions or none in our tests, it missed measured formation enthalpies by 0.05 eV per atom and volumes by 1.5% on average. Its competing phases and elements may have used any of our builds. Put on one zero, their energies agreed within 0.13 meV per atom in nine of ten, but about one magnetic run in fifty ended in another state."}, "notes": ["A learned potential took the relaxation's first steps, and DFT finished it. No distortion of lower symmetry was looked for, except any that an order of spins or orbitals brings, so the crystal may be unstable against one.", "The values with spin–orbit coupling rest on a further run, with no atom moved. All the others leave it out. In our tests on six compounds, our DFT code and VASP differed by 0.01 eV per atom on average in the coupling's effect on the formation energy.", "The hull is built from a list of measured and predicted phases of these elements, in the same method. Most of those were relaxed by a learned potential and then loosely by DFT, which in a few left the potential's cell as it was.", "In our tests the cohesive energies of 22 transition metals missed by 0.4 eV per atom on average, and a compound carries its elements' errors in proportion.", "The states at the Fermi level are averaged over about 0.1 eV.", "A label such as V1 counts that element's sites, in the structure's order.", "The formation energy is relative to bcc V and bcc W.", "Our list of phases has no other structure of this formula, so none was compared."], "structure": {"cell": {"a": 6.215, "c": 6.222}, "sites": [["V", "1a", 0, 0, 0], ["V", "2e", 0, 0.5, 0.5], ["V", "2f", 0, 0.5, 0], ["W", "1b", 0, 0, 0.5], ["W", "1c", 0.5, 0.5, 0], ["W", "1d", 0.5, 0.5, 0.5], ["W", "8r", 0.2486, 0.2486, 0.2484]], "relaxed_in": "r²SCAN", "before_relaxation": {"source": "a calculated one from the Open Quantum Materials Database", "space_group": "P4/mmm", "cell": {"a": 6.235, "c": 6.241}, "sites": [["V", "1a", 0, 0, 0], ["V", "2e", 0, 0.5, 0.5], ["V", "2f", 0, 0.5, 0], ["W", "1b", 0, 0, 0.5], ["W", "1c", 0.5, 0.5, 0], ["W", "1d", 0.5, 0.5, 0.5], ["W", "8r", 0.2481, 0.2481, 0.2478]]}}, "values": {"formation_energy_eV_per_atom": -0.087, "energy_above_hull_meV_per_atom": 9, "cohesive_energy_eV_per_atom": 7.02, "band_gap_eV": 0.0, "states_at_fermi_level_per_eV_per_atom": 0.41, "unenhanced_sommerfeld_coefficient_mJ_per_K2_per_mol_of_atoms": 0.97, "density_g_per_cm3": 15.73, "volume_Å3_per_atom": 15.02, "magnetic_order": "none", "formation_energy_with_spin_orbit_eV_per_atom": -0.076, "band_gap_with_spin_orbit_eV": 0.0, "states_at_fermi_level_with_spin_orbit_per_eV_per_atom": 0.41, "dimensions_of_bonding": 3, "is_polar": false, "nearest_neighbours_Å": {"V–W": 2.68, "W–W": 2.69}, "neighbours": {"V1 and V3": "10 W (8 at 2.68 to 2.69 and 2 at 3.11 Å) and 4 V at 3.11 Å", "V2": "12 W (8 at 2.70 and 4 at 3.11 Å) and 2 V at 3.11 Å", "W1": "8 W at 2.69 Å and 6 V at 3.11 Å", "W2 and W3": "10 W (8 at 2.70 to 2.71 and 2 at 3.11 Å) and 4 V at 3.11 Å", "W4": "5 V (1 at 2.68, 2 at 2.69 and 2 at 2.70 Å) and 9 W (3 at 2.69 to 2.71 and 6 at 3.09 to 3.13 Å)"}, "lowest_mixture_of_other_formulas": [{"formula": "VW2", "space_group": "I4/mmm", "share_of_atoms": 0.75, "formation_energy_eV_per_atom": -0.096, "structure_is_from": "OQMD"}, {"formula": "VW3", "space_group": "Fm-3m", "share_of_atoms": 0.25, "formation_energy_eV_per_atom": -0.092, "structure_is_from": "the Materials Project"}], "energy_above_that_mixture_meV_per_atom": 9}, "notes_on_the_results": {"notes": ["The relaxed crystal is itself among the listed phases, one from OQMD.", "No lower state came from starting with parallel spins."]}, "run_times": {"relaxation_and_ground_state": ["The learned potential PET-OMat, first guess at the structure, which DFT may not use (16 atoms): 15 s on 4 vCPUs (AMD EPYC).", "Our DFT code, r²SCAN single point, 5 runs (16 atoms): from 12 s (128 k-points, light settings) to 32 s (360 k-points) on 4 vCPUs (AMD EPYC), summing to 1.8 min.", "Our DFT code, r²SCAN relaxation, 2 runs (16 atoms): 12 s (150 k-points, 5 steps) and 17 s (360 k-points, 4 steps) on 16 vCPUs (AMD EPYC).", "Our DFT code, r²SCAN single point with band energies (16 atoms, 200 k-points, bands at 100 k-points): 13 s on 16 vCPUs (AMD EPYC).", "Our DFT code, r²SCAN single point with density of states (16 atoms, 5×5×5 k-mesh, 10×10×10 k-mesh for the density of states): 17 s on 16 vCPUs (AMD EPYC).", "Our DFT code, r²SCAN+SOC single point with density of states (16 atoms, 5×5×5 k-mesh, 10×10×10 k-mesh for the density of states): 45 s on 16 vCPUs (AMD EPYC).", "Together these used 36 vCPU-minutes."]}}